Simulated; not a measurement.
{"formula": "AgIn5Te8", "space_group": "P-42m", "property": "Seebeck coefficient against doping and temperature", "of": {"carriers": "holes"}, "method": {"name": "Boltzmann equation at a constant relaxation time, on HSE06's bands with spin–orbit coupling, as our own script fitted them to its levels and r²SCAN's", "program": "The DFT code and BoltzTraP2 26.3.1", "known_error": "In our tests on 16 doped crystals with gaps under 1 eV in r²SCAN, it missed 66 measured coefficients by 20 μV/K in the median, and nine in ten by under 70. Our checks add no k-points between the lines that a note describes, so a value can occasionally be off by several times what they show, above all where many bands cross near an edge, as in a supercell."}, "notes": ["Each mass is that of one parabolic band with as many holes and the same conductivity or Seebeck coefficient. Those are of the holes alone, and count the undoped crystal's own among them.", "The values without an axis are for grains of all orientations side by side.", "While one sign of carrier conducts, the coefficient depends on how the relaxation time changes with energy, and not on its length. The second set of values has scattering in proportion to the density of states, which in doped crystals missed measurements by more, nearly always falling short, and sometimes had the wrong sign.", "Doping only moves the Fermi level in the static crystal's bands, which is crude at 10²¹ per cm³. Phonon drag and polarons are left out, and whether the crystal can be so doped or so heated isn't calculated.", "The remaining notes are on the crystal's structure and ground state.", "r²SCAN+rVV10 puts Cu's and Ag's filled d levels too high, so such a compound's gap is typically 0.6 to 1.1 eV too narrow, and can close.", "With spin–orbit coupling a gap in r²SCAN+rVV10 is usually too narrow, so it needn't be nearer the real one than the gap without."], "caution": "Some of these results are doubtful; see the notes after them.", "structure": {"cell": {"a": 6.23, "c": 12.595}, "sites": [["Ag", "1a", 0, 0, 0], ["In", "1b", 0.5, 0.5, 0.5], ["In", "4m", 0, 0.5, 0.244], ["Te", "4n", 0.2232, 0.2232, 0.3877], ["Te", "4n", 0.2727, 0.2727, 0.8883]], "relaxed_in": "r²SCAN+rVV10", "starting_structure": "a calculated one from the Materials Project"}, "values": {"net_doping_per_cm3": [1e+18, 1e+19, 1e+20, 1e+21], "seebeck_coefficient_microvolt_per_K": {"300 K": [366, 197, 120, 71], "600 K": [573, 382, 230, 103], "900 K": [590, 476, 291, 124]}, "seebeck_coefficient_with_scattering_by_density_of_states_microvolt_per_K": {"300 K": [269, 91, 6, 40], "600 K": [411, 219, 68, 56], "900 K": [169, 313, 143, 72]}, "seebeck_coefficient_by_axis_microvolt_per_K": {"a": {"300 K": [360, 191, 125, 80], "600 K": [581, 391, 242, 111], "900 K": [612, 487, 303, 130]}, "c": {"300 K": [391, 219, 105, -9], "600 K": [540, 346, 173, 20], "900 K": [476, 412, 224, 58]}}, "conductivity_over_relaxation_time_1e18_per_ohm_m_s": {"300 K": [0.07, 0.61, 4.0, 26], "600 K": [0.04, 0.39, 3.3, 24], "900 K": [0.032, 0.29, 2.8, 22]}, "conductivity_over_relaxation_time_by_axis_1e18_per_ohm_m_s": {"a": {"300 K": [0.085, 0.72, 4.5, 35], "600 K": [0.048, 0.47, 4.0, 33], "900 K": [0.04, 0.37, 3.5, 30]}, "c": {"300 K": [0.04, 0.38, 2.9, 7.9], "600 K": [0.024, 0.23, 1.8, 6.5], "900 K": [0.015, 0.13, 1.2, 5.5]}}, "undoped_seebeck_coefficient_microvolt_per_K": {"600 K": -511, "900 K": -380}, "undoped_seebeck_coefficient_with_scattering_by_density_of_states_microvolt_per_K": {"600 K": -726, "900 K": -488}, "undoped_seebeck_coefficient_by_axis_microvolt_per_K": {"a": {"600 K": -474, "900 K": -340}, "c": {"600 K": -617, "900 K": -499}}, "undoped_conductivity_over_relaxation_time_1e18_per_ohm_m_s": {"600 K": 0.00042, "900 K": 0.018}, "undoped_conductivity_over_relaxation_time_by_axis_1e18_per_ohm_m_s": {"a": {"600 K": 0.00047, "900 K": 0.02}, "c": {"600 K": 0.00033, "900 K": 0.014}}, "undoped_carriers_of_each_sign_per_cm3": {"600 K": 2100000000000000.0, "900 K": 1.2e+17}, "fermi_level_below_the_valence_band_top_eV": {"300 K": [-0.04, 0.03, 0.13, 0.26], "600 K": [-0.18, -0.06, 0.07, 0.25], "900 K": [-0.36, -0.18, 0.0, 0.23]}, "conductivity_mass_in_electron_masses": {"300 K": [0.4, 0.46, 0.71, 1.1], "600 K": [0.7, 0.72, 0.85, 1.2], "900 K": [0.95, 0.96, 1.0, 1.3]}, "seebeck_mass_in_electron_masses": {"300 K": [0.37, 0.43, 0.98, 2.4], "600 K": [0.93, 0.98, 1.3, 1.9], "900 K": [1.3, 1.4, 1.5, 1.6]}, "highest_power_factor_over_relaxation_time_1e10_W_per_m_K2_s": {"300 K": 15, "600 K": 29, "900 K": 37}, "doping_at_that_power_factor_per_cm3": {"300 K": 7e+20, "600 K": 6e+20, "900 K": 6e+20}, "seebeck_coefficient_at_that_power_factor_microvolt_per_K": {"300 K": 90, "600 K": 139, "900 K": 164}, "with_a_coefficient_of_at_least_100_microvolt_per_K": {"highest_power_factor_over_relaxation_time_1e10_W_per_m_K2_s": {"300 K": 14}, "doping_at_that_power_factor_per_cm3": {"300 K": 5e+20}, "seebeck_coefficient_at_that_power_factor_microvolt_per_K": {"300 K": 100}}, "gap_of_these_bands_eV": 0.9}, "ground_state": {"method": "r²SCAN+rVV10", "program": "dft", "energy_above_hull_meV_per_atom": 0, "magnetic_order": "none"}, "notes_on_the_results": {"notes": ["The bands are r²SCAN's, corrected by a fit to HSE06's own levels at 34 k-points. Near the edges the fit misses a point that is left out of it by about 4 meV, on average.", "The bands have a gap of 0.90 eV, against a gap of 0.58 eV in r²SCAN with spin–orbit coupling. HSE06 was made self-consistent on a thin k-mesh, which can widen a narrow gap by about 0.05 eV.", "The sums count the calculated bands' states within 1.2 eV of the band edges, with BoltzTraP2's limit on the Fermi function's argument (fd._FD_XMAX) set to 60. For the second set, our script finds the mean squared velocity at each energy in bins of 0.005 meV, on up to eight randomly shifted k-meshes.", "BoltzTraP2 interpolated the bands from 419 k-points that symmetry leaves distinct, and misses further points near the edges by about 2 meV. The crystal's lattice planes lie up to 12.6 Å apart, so each k-point near a band edge was put on a line of 16 across the zone, at right angles to those planes. As a check, the sums were repeated with lines of half as many, and with a Fourier series that is smoother from one line to the next, each time with other random shifts. That changes the given tables of Seebeck coefficients and conductivities by 2% or less, with a coefficient's size taken as at least 86 μV/K and at most 500.", "The undoped crystal's own electrons and holes change the coefficient by 10 μV/K or more up to 10¹⁸ per cm³ at 900 K, and the second set's often at heavier doping and lower temperature too. Those values hang on the gap, and on giving electrons and holes the same relaxation time.", "The undoped values hang on the gap, and the coefficient above all on the assumption that electrons and holes have the same relaxation time. At 600 K they hold only for a perfect crystal, since a real one's defects can outnumber so few carriers. At 300 K so few carriers cross the gap that they aren't given.", "The highest power factor is sought among the dopings of 10¹⁷ to 10²¹ per cm³ that give the coefficient the carriers' own sign, and leave the Fermi level within 0.5 eV of the gap. At 300 K its coefficient is under 100 μV/K in size, so the carriers' own conduction of heat would leave a poor thermoelectric."]}, "run_times": {"this_property": ["r²SCAN single point, 2 runs (14 atoms): 14 s (18 k-points) and 28 s (72 k-points) on 4 vCPUs (AMD EPYC).", "r²SCAN single point with band energies, 2 runs (14 atoms, 72 k-points): 17 s (bands at 24 k-points) and 23 s (bands at 45 k-points) on 16 vCPUs (AMD EPYC).", "r²SCAN+SOC single point with band energies, 8 runs (14 atoms, 75 k-points): from 24 s (bands at 2 k-points) to 90 s (bands at 70 k-points) on 16 vCPUs (AMD EPYC), summing to 6.0 min.", "Gaussian-process model of a hybrid's correction to the bands, 3 runs: 1 to 2 s each on 4 vCPUs (AMD EPYC), summing to 4 s.", "HSE06+SOC single point with band energies, 4 runs (14 atoms, 8 k-points, light settings): from 1.9 min (bands at 6 k-points) to 2.9 min (bands at 9 k-points) on 32 vCPUs (AMD EPYC), summing to 9.5 min.", "r²SCAN+SOC single point with band energies, 5 runs (14 atoms, 75 k-points): from 92 s to 7.4 min (both of those: bands at 62 k-points) on 16 vCPUs (Intel Xeon), summing to 21 min.", "BoltzTraP2, band interpolation and Boltzmann transport, 3 runs (14 atoms, 18 bands): from 20 s to 24 s (both of those: 419 irreducible k-points) on 4 vCPUs (AMD EPYC), summing to 65 s.", "Together these used 13 vCPU-hours."]}}